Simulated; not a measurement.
{"material": "amorphous Si₇₂Al₂₈ oxide", "nominal_atomic_percent": {"Al": 9.79, "O": 65.03, "Si": 25.17}, "how_its_cells_were_made": "The learned potential PET-MAD-S 1.6 cooled 6 melts of about 102 atoms (starting temperature 4100 to 4500 K) at 90 to 99 K/ps, with its pressure corrected to DFT's, to 45% of their starting temperature, and then to 300 K in a few ps. VASP, in r²SCAN+rVV10 without spin, then relaxed each glass's atoms and volume at 0 K. Springs kept the hot anions from pairing. So fast a quench leaves more disorder than a real glass has, and the composition may really crystallise or unmix.", "cell": "Number 6 of 6. One cell's values scatter about the glass's.", "atoms_in_the_cell": {"Al": 10, "O": 67, "Si": 26}, "structure": {"method": "A learned potential's quench, last relaxed in r²SCAN+rVV10 by our DFT code.", "cubic_cell_side_angstrom": 11.173, "positions_angstrom": {"Al": [[8.81, 1.26, 6.17], [6.31, 8.66, 9.4], [8.45, 9.38, 6.81], [8.04, 0.09, 10.85], [8.73, 7.56, 4.85], [7.86, 3.24, 4.12], [10.97, 8.71, 1.73], [4.56, 10.15, 4.58], [5.86, 1.88, 5.08], [10.98, 1.86, 10.52]], "O": [[7.21, 5.04, 10.54], [4.43, 5.55, 4.47], [6.66, 1.99, 3.4], [9.7, 0.55, 10.11], [0.32, 4.19, 2.57], [2.21, 8.69, 7.8], [5.66, 3.05, 9.75], [5.82, 9.1, 4.07], [9.88, 6.34, 5.11], [0.98, 5.67, 9.52], [5.07, 8.19, 10.51], [2.4, 9.94, 10.07], [7.53, 2.32, 5.67], [7.7, 7.31, 3.56], [11.13, 3.27, 9.55], [6.93, 3.13, 1.0], [5.66, 1.25, 7.82], [0.63, 7.29, 1.49], [2.33, 6.62, 3.41], [7.74, 7.81, 6.35], [2.42, 5.5, 1.0], [10.89, 2.49, 1.07], [7.5, 9.25, 1.99], [8.16, 7.11, 0.62], [0.39, 8.18, 9.64], [3.1, 7.99, 1.22], [9.77, 9.26, 0.67], [0.42, 10.54, 8.48], [5.01, 3.29, 5.55], [2.84, 0.24, 1.02], [1.98, 4.62, 5.14], [7.59, 9.47, 10.56], [4.01, 0.09, 3.39], [1.85, 3.89, 7.73], [9.86, 1.56, 4.81], [10.79, 4.3, 6.44], [9.78, 1.06, 7.57], [3.99, 0.91, 9.86], [7.7, 10.97, 6.48], [9.5, 4.82, 0.72], [8.5, 5.48, 7.22], [6.7, 0.69, 10.01], [10.99, 9.39, 3.24], [0.49, 10.98, 5.2], [0.88, 8.47, 5.53], [9.54, 9.19, 5.36], [7.93, 0.75, 1.28], [6.93, 7.21, 8.68], [9.58, 6.33, 9.82], [4.9, 9.89, 1.28], [5.96, 5.71, 6.62], [6.97, 4.67, 4.42], [2.57, 3.75, 10.21], [10.77, 6.74, 7.56], [3.36, 9.45, 5.57], [1.09, 2.26, 5.8], [2.52, 2.99, 1.54], [0.93, 1.63, 3.28], [5.39, 0.21, 5.64], [5.23, 1.26, 1.37], [1.32, 1.12, 10.39], [9.16, 9.72, 8.33], [4.7, 4.39, 0.53], [9.01, 3.39, 2.9], [5.56, 7.49, 1.92], [2.84, 6.89, 6.02], [6.04, 9.73, 7.97]], "Si": [[10.06, 3.85, 1.84], [11.1, 9.53, 4.82], [2.14, 6.84, 1.82], [1.16, 3.8, 6.28], [0.28, 1.35, 4.76], [6.73, 1.71, 1.76], [4.23, 0.07, 1.82], [7.21, 6.48, 7.29], [5.61, 4.78, 5.28], [8.59, 5.79, 10.97], [6.14, 11.06, 7.1], [2.65, 0.3, 10.58], [8.26, 8.71, 0.68], [10.07, 11.03, 8.58], [3.1, 4.16, 0.5], [1.36, 9.32, 9.0], [6.58, 8.27, 2.93], [11.01, 6.73, 9.17], [2.36, 8.41, 6.22], [4.64, 8.34, 0.87], [6.12, 3.93, 11.03], [10.0, 5.7, 6.57], [5.46, 1.48, 9.43], [1.06, 2.78, 2.17], [2.89, 5.9, 4.75], [1.31, 4.1, 9.25]]}}, "density": {"method": "The volume that VASP's r²SCAN+rVV10 gave after the learned potential's quench.", "known_error": "It was 4% from the measured density (root mean square) in 45 oxide glasses and dense films.", "g_per_cm3": 2.47}, "thermal_conductivity": {"method": "Calculated by the harmonic theory of Allen and Feldman, in r²SCAN+rVV10 without spin, by our plane-wave PAW DFT code. That relaxed the cell's atoms again at its volume, to 0.003 eV/Å, and found its force constants by perturbation theory, at 500 eV and Γ. They were interpolated to 4×4×4 wavevectors, with the long-ranged forces of the Born charges. A mode's diffusivity sums its couplings to the others by the heat flux, and we gave that sum's delta function a Gaussian's standard deviation of 1.5 meV, which is four spacings of the lower half of the modes. The modes have Bose–Einstein statistics, and the structure is frozen at every temperature. Anharmonicity, the long free paths of sound waves, any electrons' heat and a film's interfaces are left out.", "known_error": "It usually reads low, and it failed its check on films. For about 55 bulk oxide glasses at room temperature, it gave a median 0.8 of the measured value, and 0.65 to 1.1 for eight in ten. About a quarter of those were measured as diffusivities, which we multiplied by our own heat capacities. For 19 oxide and nitride films the median was 0.8 too, but that range was 0.5 to 1.6, and it predicted the changes between one laboratory's films no better than assuming none. In–Zn and In–Ga–Zn oxides read 0.45 to 0.75, and no oxide of Hf or Zr could be checked. Other temperatures are nearly unchecked, and the cold values can be much lower still, as Si₃N₄'s was at 100 K.", "at_300_k_w_per_m_k": 1.03, "along_x_y_and_z_at_300_k_w_per_m_k": [1.05, 0.994, 1.05], "by_temperature_w_per_m_k": {"100 K": 0.504, "150 K": 0.708, "200 K": 0.851, "250 K": 0.953, "300 K": 1.03, "400 K": 1.13, "500 K": 1.2, "600 K": 1.24}}, "dielectric_response": {"method": "Perturbation theory in r²SCAN+rVV10 by our DFT code, on a shifted 2×2×2 mesh, with the ions' part from the harmonic modes at Γ. One soft mode can dominate that part in a cell.", "known_error": "These weren't themselves checked against measurements. In 356 oxide cells both constants were a median 2% above those of a method in VASP, whose static constant erred by about 25% against measured oxides. That one was 1.6 to 1.8 times too high for five of nine films with much La or Zr, and only 0.4 to 0.6 of the four highest measured constants, those of Nb₂O₅, SrTa₂O₆, LaLuO₃ and a bismuth borate.", "electronic_dielectric_constant": 2.33, "static_dielectric_constant": 4.82, "mean_born_charges_e": {"Al": 2.66, "O": -1.64, "Si": 3.21}}, "run_times": ["r²SCAN+rVV10 relaxation, perturbation theory with a field and Allen–Feldman sums in our DFT code (103 atoms): 463 s on 16 vCPUs (AMD EPYC)."]}